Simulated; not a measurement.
{"material": "RhTe on SiGe(001)", "family": "metallic compounds on silicon and germanium", "design": {"semiconductor": "SiGe", "face": "(001)", "contact": "RhTe"}, "name": "RhTe on SiGe(001)", "semiconductor": "SiGe", "semiconductor_face": "(001)", "contact": "RhTe", "contact_structure": "relaxed from COD 4124647", "contact_space_group": "P6_3/mmc", "spin": "none, so any magnetic order is left out", "terminating_element": null, "segregated_element": null, "method": "Periodic cells of alternating semiconductor and contact, each with two interfaces and its own orientation of the contact, which takes the strain. The learned potential PET-MAD chose each cell's endings and arrangement. Our DFT code then relaxed all but the semiconductor's middle in r²SCAN (PAW, 480 eV). A barrier joins r²SCAN's Fermi level to the bulk's HSE06 band edges through the electrostatic potential in that middle, with spin–orbit coupling in the valence edge. It and the interface energy are means of the cell's two interfaces. The interface energy is against the bulk semiconductor and the strained contact, whose strain energy is the learned potential's, at the chemical potentials given, which are in the middle of any range that is left free, and against the pure element for any added atoms. That with no reservoir has each cell at the potentials that favour it least, of those that the two crystals allow. A relaxation has settled once its forces are under 0.12 eV/Å and the next step promises under 0.03 eV, or once they are under 0.35 eV/Å and two steps have gained under 0.03 eV.", "check_against_measurements": {"summary": "This method failed its comparison with measurements on such contacts. Against published barriers of 12 compound contacts on Si and Ge, half of them sputtered nitrides and most with one reading, it was 0.30 eV off (root mean square). The difference between two contacts was 0.36 eV off, which is worse than the 0.26 eV of predicting none, and had the right sign in only 7 of 18 pairs that differ by 0.2 eV or more. Three of the nitrides, including the worst miss, had an amorphous layer at the interface, which the calculation lacks, but it fails without them too. SiGe and interface energies are unchecked. So these values are this method's, and aren't known to be a real contact's.", "properties": {}}, "notes": ["every interface is clean and at 0 K; the search lets the outer 3 to 4 Å of each crystal mix, which for a reactive metal can take up most or all of the contact, as that may be only 11 Å thick", "the search is short and can miss the lowest arrangement, and the barriers have no image lowering or band bending", "the k-mesh is shifted to leave out the zone's centre, so states at a band's very edge aren't sampled; a negative barrier means that the Fermi level lies in the band, and its size is rough", "VASP supplied the band edges' small steps from the k-mesh to the true extrema, and the spin–orbit shift", "SiGe is an ordered crystal, which stands for the alloy with equal parts"], "caution": "Some of these results are doubtful; see the notes after them.", "electron_barrier_eV": 0.77, "hole_barrier_eV": 0.27, "hse06_band_gap_eV": 1.03, "interface_energy_J_per_m2": 0.2, "interface_energy_with_no_reservoir_J_per_m2": 0.45, "values_are": "means over the cells", "cells_without_a_result": 0, "barrier_standard_error_eV": 0.08, "barrier_standard_error_is": "from the 0.14 eV by which such a contact's cells usually scatter", "chemical_potentials_against_the_elements_eV": {"Si": 0.01, "Ge": 0.01, "Rh": -0.34, "Te": -0.34}, "cells": [{"contact_face": "(10-10)", "contact_strains_percent": [3.1, -2.5], "area_angstrom2": 92.2, "formula": "Ge52Rh42Si52Te32", "electron_barrier_eV": 0.78, "hole_barrier_eV": 0.25, "interface_energy_J_per_m2": 0.05, "rough_electron_barriers_at_the_semiconductors_upper_and_lower_faces_from_the_field_in_its_middle_eV": [0.7, 0.86], "k_mesh": [4, 2, 1], "largest_force_eV_per_angstrom": 0.109, "relaxation_settled": true, "thickest_mixed_layer_angstrom": 1.6, "contact_atoms": 74, "contact_atoms_over_3.6_angstrom_from_the_semiconductors": 46, "structure_from_the_learned_potential": {"lattice_angstrom": [[7.841, 0.0, 0.0], [0.0, 11.762, 0.0], [-0.333, -4.077, 39.444]], "species": ["Te", "Te", "Te", "Te", "Te", "Te", "Te", "Te", "Rh", "Rh", "Ge", "Rh", "Si", "Si", "Si", "Rh", "Ge", "Rh", "Rh", "Rh", "Rh", "Ge", "Rh", "Si", "Ge", "Ge", "Ge", "Si", "Si", "Si", "Si", "Si", "Si", "Ge", "Ge", "Ge", "Ge", "Ge", "Ge", "Si", "Si", "Si", "Si", "Si", "Si", "Ge", "Ge", "Ge", "Ge", "Ge", "Ge", "Si", "Si", "Si", "Si", "Si", "Si", "Ge", "Ge", "Ge", "Ge", "Ge", "Ge", "Si", "Si", "Si", "Si", "Si", "Si", "Ge", "Ge", "Ge", "Ge", "Ge", "Ge", "Si", "Si", "Si", "Si", "Si", "Si", "Ge", "Ge", "Ge", "Ge", "Ge", "Ge", "Si", "Si", "Si", "Si", "Si", "Si", "Ge", "Ge", "Ge", "Ge", "Ge", "Ge", "Si", "Si", "Si", "Si", "Si", "Si", "Ge", "Ge", "Ge", "Ge", "Ge", "Ge", "Si", "Si", "Si", "Si", "Si", "Si", "Rh", "Ge", "Ge", "Ge", "Ge", "Rh", "Rh", "Rh", "Rh", "Rh", "Rh", "Rh", "Rh", "Te", "Te", "Te", "Te", "Te", "Te", "Te", "Te", "Rh", "Rh", "Rh", "Rh", "Rh", "Rh", "Rh", "Rh", "Te", "Te", "Te", "Te", "Te", "Te", "Te", "Te", "Rh", "Rh", "Rh", "Rh", "Rh", "Rh", "Rh", "Rh", "Te", "Te", "Te", "Te", "Te", "Te", "Te", "Te", "Rh", "Rh", "Rh", "Rh", "Rh", "Rh", "Rh", "Rh"], "cartesian_positions_angstrom": [[4.249, 10.429, -15.154], [0.306, 10.376, -15.149], [4.294, 4.513, -14.815], [0.305, 4.455, -14.802], [2.164, 1.38, -13.988], [6.08, 7.701, -13.935], [6.25, 1.489, -13.88], [2.275, 7.626, -13.774], [4.18, -0.011, -12.838], [0.23, 9.162, -12.78], [5.566, 4.666, -12.21], [7.748, 3.597, -12.097], [2.162, 10.571, -11.938], [6.201, 10.504, -11.87], [2.144, 4.145, -11.696], [1.388, 6.517, -11.401], [3.711, 7.697, -11.297], [2.173, 1.788, -11.332], [6.156, 6.939, -11.376], [4.141, 9.93, -10.69], [3.857, 5.369, -10.592], [7.59, 1.672, -10.569], [0.301, 11.002, -10.6], [7.6, 5.203, -10.395], [4.205, 0.61, -10.52], [0.164, 8.508, -10.396], [3.713, 3.083, -9.779], [2.219, 9.861, -9.226], [5.998, 9.793, -9.187], [2.017, 5.933, -9.132], [5.708, 5.84, -9.09], [5.802, 1.876, -8.976], [1.672, 1.932, -8.94], [2.005, 7.899, -7.711], [5.926, 7.831, -7.684], [2.004, 11.707, -7.641], [1.817, 4.002, -7.638], [5.816, 3.919, -7.59], [5.943, 11.672, -7.595], [3.957, -0.014, -6.239], [3.825, 3.925, -6.249], [3.952, 7.853, -6.279], [0.053, -0.01, -6.236], [-0.082, 3.928, -6.209], [0.042, 7.844, -6.285], [3.921, 1.96, -4.852], [3.921, 5.881, -4.852], [3.921, 9.802, -4.852], [0.0, 1.96, -4.852], [0.0, 5.881, -4.852], [0.0, 9.802, -4.852], [5.881, 9.802, -3.465], [5.881, 1.96, -3.465], [5.881, 5.881, -3.465], [1.96, 9.802, -3.465], [1.96, 1.96, -3.465], [1.96, 5.881, -3.465], [5.881, 0.0, -2.079], [5.881, 3.921, -2.079], [5.881, 7.841, -2.079], [1.96, 0.0, -2.079], [1.96, 3.921, -2.079], [1.96, 7.841, -2.079], [0.0, 7.841, -0.693], [0.0, 0.0, -0.693], [0.0, 3.921, -0.693], [3.921, 7.841, -0.693], [3.921, 0.0, -0.693], [3.921, 3.921, -0.693], [0.0, 9.802, 0.693], [0.0, 1.96, 0.693], [0.0, 5.881, 0.693], [3.921, 9.802, 0.693], [3.921, 1.96, 0.693], [3.921, 5.881, 0.693], [1.96, 5.881, 2.079], [1.96, 9.802, 2.079], [1.96, 1.96, 2.079], [5.881, 5.881, 2.079], [5.881, 9.802, 2.079], [5.881, 1.96, 2.079], [1.96, 7.841, 3.465], [1.96, 0.0, 3.465], [1.96, 3.921, 3.465], [5.881, 7.841, 3.465], [5.881, 0.0, 3.465], [5.881, 3.921, 3.465], [3.921, 3.921, 4.852], [3.921, 7.841, 4.852], [3.921, 0.0, 4.852], [7.841, 3.921, 4.852], [7.841, 7.841, 4.852], [7.841, 0.0, 4.852], [3.923, 5.876, 6.174], [3.926, 9.793, 6.266], [3.912, 1.971, 6.291], [7.837, 5.876, 6.176], [7.838, 9.793, 6.267], [7.853, 1.971, 6.292], [1.96, 5.847, 7.515], [5.878, 5.886, 7.529], [1.962, 9.783, 7.675], [5.881, 2.022, 7.701], [5.881, 9.779, 7.7], [1.962, 1.969, 7.76], [1.964, 7.741, 8.948], [5.882, 0.025, 9.044], [1.965, 11.719, 9.079], [5.881, 4.042, 9.043], [5.881, 7.753, 9.024], [1.961, 4.019, 9.069], [0.041, 7.108, 10.279], [3.882, 7.11, 10.287], [7.834, 4.715, 10.348], [3.928, 4.716, 10.351], [4.123, 0.005, 10.676], [7.633, 0.004, 10.68], [1.957, 11.398, 11.513], [5.871, 8.628, 12.002], [1.943, 9.095, 12.031], [1.956, 3.022, 12.091], [5.876, 2.901, 12.088], [3.898, 1.488, 12.457], [0.014, 1.489, 12.458], [0.134, 7.553, 12.553], [3.761, 7.568, 12.56], [7.406, 10.366, 12.565], [4.344, 10.373, 12.568], [7.796, 4.318, 12.672], [3.955, 4.316, 12.674], [1.955, 6.011, 13.908], [5.874, 6.104, 13.923], [5.878, 0.325, 13.964], [1.959, 0.443, 14.063], [7.825, 9.18, 15.09], [3.924, 9.179, 15.089], [7.815, 3.354, 15.276], [3.938, 3.354, 15.278], [5.876, 4.832, 16.42], [5.877, 10.673, 16.294], [1.952, 4.819, 16.434], [1.954, 10.651, 16.231], [5.872, 7.735, 16.242], [5.878, 1.842, 16.348], [1.954, 7.691, 16.182], [1.957, 1.895, 16.384], [7.839, 6.336, 17.469], [7.843, 0.384, 17.51], [3.909, 6.326, 17.468], [3.91, 0.384, 17.511], [5.877, 9.254, 18.585], [5.881, 3.305, 18.666], [1.956, 9.256, 18.562], [1.959, 3.326, 18.686], [3.925, 4.826, 19.783], [3.906, 10.706, 19.82], [7.828, 4.833, 19.774], [7.839, 10.724, 19.822], [3.904, 7.77, 19.71], [3.912, 1.88, 19.909], [7.849, 7.78, 19.717], [7.852, 1.896, 19.916], [5.879, 6.349, 20.88], [5.876, 0.413, 21.059], [1.955, 6.276, 20.894], [1.958, 0.416, 21.086], [3.908, 9.277, 22.104], [3.908, 3.265, 22.174], [7.839, 9.345, 22.103], [7.856, 3.31, 22.182], [1.954, 4.844, 23.208], [1.989, 10.742, 23.459], [5.882, 4.876, 23.11], [5.816, 10.737, 23.411], [1.947, 7.742, 23.135], [1.946, 1.901, 23.6], [5.894, 7.792, 23.204], [5.922, 1.921, 23.536]]}, "structure_relaxed_in_r2scan": {"lattice_angstrom": [[7.841, 0.0, 0.0], [0.0, 11.762, 0.0], [0.015, -3.852, 39.346]], "species": ["Te", "Te", "Te", "Te", "Te", "Te", "Te", "Te", "Rh", "Rh", "Ge", "Rh", "Si", "Si", "Si", "Rh", "Ge", "Rh", "Rh", "Rh", "Rh", "Ge", "Rh", "Si", "Ge", "Ge", "Ge", "Si", "Si", "Si", "Si", "Si", "Si", "Ge", "Ge", "Ge", "Ge", "Ge", "Ge", "Si", "Si", "Si", "Si", "Si", "Si", "Ge", "Ge", "Ge", "Ge", "Ge", "Ge", "Si", "Si", "Si", "Si", "Si", "Si", "Ge", "Ge", "Ge", "Ge", "Ge", "Ge", "Si", "Si", "Si", "Si", "Si", "Si", "Ge", "Ge", "Ge", "Ge", "Ge", "Ge", "Si", "Si", "Si", "Si", "Si", "Si", "Ge", "Ge", "Ge", "Ge", "Ge", "Ge", "Si", "Si", "Si", "Si", "Si", "Si", "Ge", "Ge", "Ge", "Ge", "Ge", "Ge", "Si", "Si", "Si", "Si", "Si", "Si", "Ge", "Ge", "Ge", "Ge", "Ge", "Ge", "Si", "Si", "Si", "Si", "Si", "Si", "Rh", "Ge", "Ge", "Ge", "Ge", "Rh", "Rh", "Rh", "Rh", "Rh", "Rh", "Rh", "Rh", "Te", "Te", "Te", "Te", "Te", "Te", "Te", "Te", "Rh", "Rh", "Rh", "Rh", "Rh", "Rh", "Rh", "Rh", "Te", "Te", "Te", "Te", "Te", "Te", "Te", "Te", "Rh", "Rh", "Rh", "Rh", "Rh", "Rh", "Rh", "Rh", "Te", "Te", "Te", "Te", "Te", "Te", "Te", "Te", "Rh", "Rh", "Rh", "Rh", "Rh", "Rh", "Rh", "Rh"], "cartesian_positions_angstrom": [[3.94, 10.395, -15.183], [-0.01, 10.289, -15.212], [3.827, 4.482, -14.631], [0.011, 4.423, -14.764], [1.819, 1.341, -13.973], [5.823, 7.725, -13.681], [5.942, 1.402, -13.983], [2.006, 7.685, -13.767], [3.897, 0.018, -12.886], [-0.0, 9.247, -12.77], [5.682, 4.633, -12.088], [7.95, 3.97, -12.044], [1.968, 10.543, -12.015], [6.006, 10.63, -11.92], [2.472, 4.344, -12.036], [1.661, 6.5, -11.473], [3.928, 7.794, -11.147], [2.164, 2.008, -11.435], [6.551, 6.827, -11.278], [3.952, 10.071, -10.67], [4.052, 5.51, -10.532], [7.553, 2.022, -10.671], [0.168, 11.395, -10.862], [7.941, 5.326, -10.195], [4.002, 0.709, -10.523], [-0.095, 8.95, -10.237], [3.707, 3.203, -9.852], [2.034, 9.78, -9.236], [5.718, 9.741, -9.108], [2.191, 5.941, -9.075], [5.841, 5.947, -9.041], [5.772, 1.932, -9.03], [1.637, 1.889, -9.044], [1.983, 7.887, -7.66], [5.833, 7.858, -7.581], [1.943, 11.671, -7.676], [1.942, 3.955, -7.654], [5.931, 3.952, -7.623], [5.895, 11.687, -7.646], [3.913, -0.01, -6.267], [3.927, 3.924, -6.252], [3.899, 7.841, -6.206], [0.003, -0.004, -6.249], [0.011, 3.918, -6.22], [0.001, 7.847, -6.266], [3.921, 1.96, -4.852], [3.921, 5.881, -4.852], [3.921, 9.802, -4.852], [0.0, 1.96, -4.852], [0.0, 5.881, -4.852], [0.0, 9.802, -4.852], [5.881, 9.802, -3.465], [5.881, 1.96, -3.465], [5.881, 5.881, -3.465], [1.96, 9.802, -3.465], [1.96, 1.96, -3.465], [1.96, 5.881, -3.465], [5.881, 0.0, -2.079], [5.881, 3.921, -2.079], [5.881, 7.841, -2.079], [1.96, 0.0, -2.079], [1.96, 3.921, -2.079], [1.96, 7.841, -2.079], [0.0, 7.841, -0.693], [0.0, 0.0, -0.693], [0.0, 3.921, -0.693], [3.921, 7.841, -0.693], [3.921, 0.0, -0.693], [3.921, 3.921, -0.693], [0.0, 9.802, 0.693], [0.0, 1.96, 0.693], [0.0, 5.881, 0.693], [3.921, 9.802, 0.693], [3.921, 1.96, 0.693], [3.921, 5.881, 0.693], [1.96, 5.881, 2.079], [1.96, 9.802, 2.079], [1.96, 1.96, 2.079], [5.881, 5.881, 2.079], [5.881, 9.802, 2.079], [5.881, 1.96, 2.079], [1.96, 7.841, 3.465], [1.96, 0.0, 3.465], [1.96, 3.921, 3.465], [5.881, 7.841, 3.465], [5.881, 0.0, 3.465], [5.881, 3.921, 3.465], [3.921, 3.921, 4.852], [3.921, 7.841, 4.852], [3.921, 0.0, 4.852], [7.841, 3.921, 4.852], [7.841, 7.841, 4.852], [7.841, 0.0, 4.852], [3.923, 5.882, 6.196], [3.919, 9.788, 6.262], [3.9, 1.972, 6.277], [7.838, 5.882, 6.196], [7.843, 9.788, 6.262], [7.863, 1.972, 6.277], [1.96, 5.876, 7.544], [5.88, 5.862, 7.557], [1.961, 9.795, 7.67], [5.882, 1.991, 7.649], [5.881, 9.765, 7.671], [1.96, 1.991, 7.74], [1.961, 7.781, 8.997], [5.883, 0.003, 8.989], [1.963, 11.743, 9.077], [5.88, 3.979, 9.04], [5.879, 7.756, 9.048], [1.961, 4.02, 9.074], [0.05, 7.07, 10.338], [3.868, 7.07, 10.344], [7.816, 4.668, 10.368], [3.945, 4.669, 10.37], [4.051, 0.012, 10.508], [7.719, 0.012, 10.504], [1.966, 11.392, 11.61], [5.881, 8.628, 11.777], [1.959, 9.1, 11.907], [1.965, 2.981, 12.063], [5.887, 2.771, 11.94], [3.885, 1.44, 12.352], [0.048, 1.438, 12.348], [0.179, 7.627, 12.609], [3.738, 7.635, 12.617], [7.371, 10.381, 12.397], [4.405, 10.387, 12.404], [7.758, 4.197, 12.683], [4.01, 4.195, 12.686], [1.967, 5.882, 13.601], [5.882, 6.133, 13.772], [5.89, 0.312, 13.788], [1.965, 0.586, 14.058], [7.838, 9.339, 14.917], [3.937, 9.346, 14.919], [7.793, 3.438, 15.317], [3.983, 3.434, 15.319], [5.888, 5.007, 16.398], [5.897, 10.843, 16.171], [1.968, 4.871, 16.468], [1.963, 10.676, 16.107], [5.882, 7.905, 16.075], [5.885, 1.974, 16.505], [1.971, 7.614, 15.562], [1.972, 1.94, 16.451], [7.914, 6.53, 17.244], [7.843, 0.489, 17.472], [3.867, 6.522, 17.248], [3.933, 0.483, 17.47], [5.898, 9.382, 18.468], [5.886, 3.559, 18.657], [1.964, 9.463, 18.52], [1.972, 3.459, 18.694], [3.94, 4.929, 19.891], [3.922, 10.844, 19.758], [7.853, 4.946, 19.824], [7.859, 10.88, 19.748], [3.901, 7.877, 19.501], [3.966, 2.05, 19.862], [7.895, 7.884, 19.497], [7.81, 2.07, 19.87], [5.895, 6.545, 20.758], [5.873, 0.528, 20.983], [1.973, 6.49, 20.759], [1.981, 0.553, 20.997], [3.942, 9.435, 22.021], [3.941, 3.385, 22.155], [7.873, 9.465, 22.002], [7.822, 3.405, 22.14], [1.944, 4.974, 22.915], [2.064, 10.934, 23.356], [5.91, 4.975, 22.963], [5.706, 11.013, 23.358], [1.994, 7.916, 22.969], [1.908, 2.124, 23.54], [5.919, 7.963, 23.06], [5.948, 2.169, 23.673]]}}, {"contact_face": "(10-10)", "contact_strains_percent": [3.4, -2.8], "area_angstrom2": 92.2, "formula": "Ge48Rh44Si54Te32", "electron_barrier_eV": 0.78, "hole_barrier_eV": 0.26, "interface_energy_J_per_m2": 0.13, "depth_of_the_deepest_atom_whose_bonding_differs_from_the_bulks_angstrom": 5.6, "k_mesh": [6, 2, 1], "largest_force_eV_per_angstrom": 0.079, "relaxation_settled": true, "thickest_mixed_layer_angstrom": 2.3, "contact_atoms": 76, "contact_atoms_over_3.6_angstrom_from_the_semiconductors": 44, "structure_from_the_learned_potential": {"lattice_angstrom": [[3.921, 3.921, 0.0], [-11.762, 11.762, 0.0], [1.694, -2.104, 38.867]], "species": ["Te", "Te", "Te", "Te", "Te", "Te", "Te", "Te", "Rh", "Rh", "Si", "Si", "Si", "Rh", "Rh", "Rh", "Rh", "Ge", "Si", "Rh", "Rh", "Rh", "Rh", "Si", "Si", "Ge", "Ge", "Ge", "Ge", "Ge", "Si", "Si", "Si", "Si", "Si", "Si", "Ge", "Ge", "Ge", "Ge", "Ge", "Ge", "Si", "Si", "Si", "Si", "Si", "Si", "Ge", "Ge", "Ge", "Ge", "Ge", "Ge", "Si", "Si", "Si", "Si", "Si", "Si", "Ge", "Ge", "Ge", "Ge", "Ge", "Ge", "Si", "Si", "Si", "Si", "Si", "Si", "Ge", "Ge", "Ge", "Ge", "Ge", "Ge", "Si", "Si", "Si", "Si", "Si", "Si", "Ge", "Ge", "Ge", "Ge", "Ge", "Ge", "Si", "Si", "Si", "Si", "Si", "Si", "Ge", "Ge", "Ge", "Ge", "Ge", "Ge", "Si", "Si", "Si", "Si", "Si", "Si", "Ge", "Rh", "Ge", "Ge", "Ge", "Ge", "Si", "Ge", "Rh", "Rh", "Rh", "Si", "Si", "Si", "Si", "Rh", "Si", "Rh", "Rh", "Rh", "Rh", "Rh", "Te", "Te", "Te", "Te", "Te", "Te", "Te", "Te", "Rh", "Rh", "Rh", "Rh", "Rh", "Rh", "Rh", "Rh", "Te", "Te", "Te", "Te", "Te", "Te", "Te", "Te", "Rh", "Rh", "Rh", "Rh", "Rh", "Rh", "Rh", "Rh", "Te", "Te", "Te", "Te", "Te", "Te", "Te", "Te", "Rh", "Rh", "Rh", "Rh", "Rh", "Rh", "Rh", "Rh"], "cartesian_positions_angstrom": [[-7.876, 11.879, -15.78], [-4.955, 8.868, -15.633], [-1.993, 6.032, -15.5], [0.928, 2.965, -15.506], [-8.501, 8.473, -14.538], [-11.348, 11.308, -14.397], [-2.37, 2.701, -14.064], [-1.694, 9.359, -13.964], [-7.227, 12.708, -13.346], [0.01, 1.854, -13.18], [-9.135, 11.411, -12.963], [-5.212, 8.505, -12.935], [-2.389, 6.06, -12.815], [-7.117, 9.925, -12.624], [-3.869, 4.275, -12.359], [-3.328, 11.053, -12.541], [-3.142, 8.154, -12.058], [1.266, 3.468, -11.961], [-5.591, 11.552, -12.066], [-1.019, 4.314, -12.102], [1.654, 5.746, -11.474], [-9.559, 13.075, -11.327], [-9.54, 9.857, -11.212], [-0.124, 1.025, -10.905], [-7.504, 8.675, -10.671], [-3.969, 6.092, -10.601], [-0.561, 6.343, -10.792], [-7.713, 11.471, -10.502], [-3.826, 9.812, -10.335], [-7.904, 14.412, -10.161], [-2.098, 5.966, -9.054], [-1.623, 1.952, -9.18], [-5.935, 9.705, -9.098], [1.41, 1.873, -9.05], [-5.794, 5.949, -8.998], [-6.023, 13.728, -8.876], [1.912, 3.93, -7.749], [-1.902, 3.927, -7.751], [-1.922, 7.881, -7.626], [-5.914, 11.684, -7.628], [-5.815, 7.855, -7.566], [-9.85, 11.788, -7.554], [-7.841, 7.836, -6.254], [-7.859, 11.771, -6.228], [0.062, 7.829, -6.285], [-3.866, 7.857, -6.212], [-0.08, -0.024, -6.249], [0.003, 3.943, -6.278], [-7.841, 9.802, -4.852], [-7.841, 13.722, -4.852], [-3.921, 5.881, -4.852], [-3.921, 9.802, -4.852], [0.0, 1.96, -4.852], [0.0, 5.881, -4.852], [-5.881, 5.881, -3.465], [-5.881, 9.802, -3.465], [1.96, 5.881, -3.465], [-1.96, 5.881, -3.465], [-9.802, 9.802, -3.465], [1.96, 1.96, -3.465], [-5.881, 7.841, -2.079], [-5.881, 11.762, -2.079], [-1.96, 3.921, -2.079], [-1.96, 7.841, -2.079], [-9.802, 11.762, -2.079], [1.96, 3.921, -2.079], [0.0, 7.841, -0.693], [-3.921, 7.841, -0.693], [0.0, 0.0, -0.693], [0.0, 3.921, -0.693], [-3.921, 11.762, -0.693], [-7.841, 11.762, -0.693], [-3.921, 5.881, 0.693], [-3.921, 9.802, 0.693], [0.0, 1.96, 0.693], [0.0, 5.881, 0.693], [-7.841, 9.802, 0.693], [-7.841, 13.722, 0.693], [1.96, 5.881, 2.079], [-1.96, 5.881, 2.079], [-9.802, 9.802, 2.079], [1.96, 1.96, 2.079], [-5.881, 5.881, 2.079], [-5.881, 9.802, 2.079], [-1.96, 3.921, 3.465], [-1.96, 7.841, 3.465], [-9.802, 11.762, 3.465], [1.96, 3.921, 3.465], [-5.881, 7.841, 3.465], [-5.881, 11.762, 3.465], [0.0, 0.0, 4.852], [0.0, 3.921, 4.852], [-3.921, 11.762, 4.852], [-7.841, 11.762, 4.852], [0.0, 7.841, 4.852], [-3.921, 7.841, 4.852], [-0.001, 1.955, 6.2], [0.048, 5.858, 6.236], [-7.953, 9.781, 6.294], [-7.802, 13.752, 6.244], [-3.847, 5.876, 6.27], [-3.889, 9.813, 6.195], [-5.891, 9.659, 7.479], [-1.931, 9.763, 7.572], [-1.861, 5.776, 7.698], [-9.779, 14.378, 7.547], [-9.893, 10.028, 7.891], [1.88, 5.073, 7.66], [-7.965, 15.128, 9.255], [-0.012, 1.992, 8.743], [-1.998, 3.584, 8.79], [-5.69, 7.8, 8.933], [-2.2, 7.971, 9.074], [-9.378, 12.226, 9.171], [0.53, 4.244, 9.534], [-6.282, 10.751, 9.512], [-6.958, 13.005, 9.843], [-1.271, 5.89, 10.047], [-4.021, 8.305, 10.641], [-0.62, 0.944, 11.044], [-2.901, 10.369, 11.042], [-8.984, 9.463, 10.99], [0.568, 7.162, 10.851], [-6.771, 8.798, 11.01], [-3.481, 6.086, 11.071], [-1.0, 3.232, 11.186], [-1.292, 8.545, 11.322], [-10.251, 11.545, 11.492], [1.083, 5.0, 11.727], [-5.096, 11.095, 11.634], [1.162, 2.283, 12.778], [-7.747, 11.241, 12.774], [-1.648, 5.216, 12.912], [-4.978, 8.471, 13.03], [-1.302, 8.662, 14.028], [-7.165, 14.662, 14.03], [1.643, 5.725, 14.231], [-4.367, 11.669, 14.17], [0.195, 1.416, 15.136], [-2.786, 4.279, 15.158], [-5.691, 7.12, 15.147], [-8.662, 10.227, 15.119], [2.16, 3.364, 15.386], [-0.805, 6.239, 15.304], [-3.845, 9.243, 15.267], [-6.73, 12.2, 15.307], [-9.162, 12.667, 16.384], [-0.288, 3.839, 16.436], [-3.29, 6.72, 16.332], [-6.248, 9.724, 16.345], [3.157, 4.399, 17.608], [0.201, 7.26, 17.597], [-2.761, 10.178, 17.548], [-5.721, 13.197, 17.557], [-1.272, 2.909, 18.781], [-4.189, 5.774, 18.691], [-7.167, 8.708, 18.658], [-10.127, 11.739, 18.727], [0.727, 4.84, 18.82], [-2.248, 7.747, 18.714], [-5.275, 10.735, 18.653], [-8.163, 13.695, 18.758], [1.19, 2.425, 19.962], [-1.719, 5.352, 19.935], [-4.719, 8.237, 19.757], [-7.698, 11.196, 19.805], [1.684, 5.839, 21.161], [-1.225, 8.745, 21.034], [-4.24, 11.676, 20.963], [-7.199, 14.704, 21.095], [-2.724, 4.369, 22.224], [-5.678, 7.269, 22.12], [-8.651, 10.192, 22.147], [0.194, 1.479, 22.307], [-0.748, 6.352, 22.412], [-3.702, 9.189, 22.054], [-6.73, 12.203, 22.075], [2.185, 3.407, 22.447]]}, "structure_relaxed_in_r2scan": {"lattice_angstrom": [[3.921, 3.921, 0.0], [-11.762, 11.762, 0.0], [2.059, -2.146, 38.96]], "species": ["Te", "Te", "Te", "Te", "Te", "Te", "Te", "Te", "Rh", "Rh", "Si", "Si", "Si", "Rh", "Rh", "Rh", "Rh", "Ge", "Si", "Rh", "Rh", "Rh", "Rh", "Si", "Si", "Ge", "Ge", "Ge", "Ge", "Ge", "Si", "Si", "Si", "Si", "Si", "Si", "Ge", "Ge", "Ge", "Ge", "Ge", "Ge", "Si", "Si", "Si", "Si", "Si", "Si", "Ge", "Ge", "Ge", "Ge", "Ge", "Ge", "Si", "Si", "Si", "Si", "Si", "Si", "Ge", "Ge", "Ge", "Ge", "Ge", "Ge", "Si", "Si", "Si", "Si", "Si", "Si", "Ge", "Ge", "Ge", "Ge", "Ge", "Ge", "Si", "Si", "Si", "Si", "Si", "Si", "Ge", "Ge", "Ge", "Ge", "Ge", "Ge", "Si", "Si", "Si", "Si", "Si", "Si", "Ge", "Ge", "Ge", "Ge", "Ge", "Ge", "Si", "Si", "Si", "Si", "Si", "Si", "Ge", "Rh", "Ge", "Ge", "Ge", "Ge", "Si", "Ge", "Rh", "Rh", "Rh", "Si", "Si", "Si", "Si", "Rh", "Si", "Rh", "Rh", "Rh", "Rh", "Rh", "Te", "Te", "Te", "Te", "Te", "Te", "Te", "Te", "Rh", "Rh", "Rh", "Rh", "Rh", "Rh", "Rh", "Rh", "Te", "Te", "Te", "Te", "Te", "Te", "Te", "Te", "Rh", "Rh", "Rh", "Rh", "Rh", "Rh", "Rh", "Rh", "Te", "Te", "Te", "Te", "Te", "Te", "Te", "Te", "Rh", "Rh", "Rh", "Rh", "Rh", "Rh", "Rh", "Rh"], "cartesian_positions_angstrom": [[-7.96, 11.944, -15.898], [-4.953, 8.981, -15.58], [-1.987, 6.165, -15.507], [1.058, 2.918, -15.486], [-8.537, 8.46, -14.585], [-11.353, 11.329, -14.321], [-2.328, 2.77, -14.138], [-1.758, 9.381, -13.84], [-7.248, 12.696, -13.478], [0.007, 1.946, -13.123], [-9.182, 11.516, -12.928], [-5.312, 8.581, -12.893], [-2.476, 6.077, -12.823], [-7.242, 9.935, -12.68], [-3.89, 4.237, -12.352], [-3.442, 11.068, -12.393], [-3.247, 8.163, -12.069], [1.288, 3.593, -11.96], [-5.718, 11.548, -12.054], [-1.012, 4.387, -12.211], [1.658, 5.859, -11.451], [-9.562, 13.209, -11.318], [-9.64, 9.851, -11.252], [-0.102, 1.131, -10.819], [-7.563, 8.812, -10.662], [-3.98, 6.089, -10.571], [-0.576, 6.336, -10.774], [-7.815, 11.537, -10.448], [-3.862, 9.725, -10.29], [-7.928, 14.528, -10.094], [-2.106, 5.957, -9.019], [-1.694, 1.959, -9.158], [-5.954, 9.701, -9.073], [1.549, 1.903, -9.027], [-5.823, 5.938, -8.979], [-6.017, 13.71, -8.908], [1.913, 3.946, -7.709], [-1.919, 3.922, -7.723], [-1.932, 7.878, -7.606], [-5.918, 11.688, -7.629], [-5.841, 7.852, -7.555], [-9.806, 11.774, -7.571], [-7.849, 7.833, -6.235], [-7.845, 11.768, -6.208], [0.047, 7.826, -6.265], [-3.882, 7.858, -6.206], [-0.047, -0.023, -6.245], [-0.008, 3.938, -6.254], [-7.841, 9.802, -4.852], [-7.841, 13.722, -4.852], [-3.921, 5.881, -4.852], [-3.921, 9.802, -4.852], [0.0, 1.96, -4.852], [0.0, 5.881, -4.852], [-5.881, 5.881, -3.465], [-5.881, 9.802, -3.465], [1.96, 5.881, -3.465], [-1.96, 5.881, -3.465], [-9.802, 9.802, -3.465], [1.96, 1.96, -3.465], [-5.881, 7.841, -2.079], [-5.881, 11.762, -2.079], [-1.96, 3.921, -2.079], [-1.96, 7.841, -2.079], [-9.802, 11.762, -2.079], [1.96, 3.921, -2.079], [0.0, 7.841, -0.693], [-3.921, 7.841, -0.693], [0.0, 0.0, -0.693], [0.0, 3.921, -0.693], [-3.921, 11.762, -0.693], [-7.841, 11.762, -0.693], [-3.921, 5.881, 0.693], [-3.921, 9.802, 0.693], [0.0, 1.96, 0.693], [0.0, 5.881, 0.693], [-7.841, 9.802, 0.693], [-7.841, 13.722, 0.693], [1.96, 5.881, 2.079], [-1.96, 5.881, 2.079], [-9.802, 9.802, 2.079], [1.96, 1.96, 2.079], [-5.881, 5.881, 2.079], [-5.881, 9.802, 2.079], [-1.96, 3.921, 3.465], [-1.96, 7.841, 3.465], [-9.802, 11.762, 3.465], [1.96, 3.921, 3.465], [-5.881, 7.841, 3.465], [-5.881, 11.762, 3.465], [0.0, 0.0, 4.852], [0.0, 3.921, 4.852], [-3.921, 11.762, 4.852], [-7.841, 11.762, 4.852], [0.0, 7.841, 4.852], [-3.921, 7.841, 4.852], [0.039, 1.951, 6.224], [0.059, 5.868, 6.228], [-7.94, 9.794, 6.3], [-7.774, 13.734, 6.244], [-3.862, 5.881, 6.257], [-3.879, 9.821, 6.183], [-5.864, 9.669, 7.468], [-1.939, 9.808, 7.576], [-1.871, 5.775, 7.628], [-9.727, 14.436, 7.523], [-9.88, 10.038, 7.893], [1.928, 5.108, 7.602], [-7.785, 15.139, 9.203], [0.064, 2.062, 8.808], [-1.928, 3.642, 8.808], [-5.625, 7.836, 8.975], [-2.198, 7.992, 9.04], [-9.247, 12.394, 9.163], [0.659, 4.334, 9.574], [-6.244, 10.746, 9.514], [-6.774, 13.02, 9.912], [-1.228, 5.943, 9.93], [-3.955, 8.263, 10.698], [-0.293, 1.095, 11.072], [-2.925, 10.384, 11.028], [-8.833, 9.668, 11.045], [0.668, 7.097, 10.83], [-6.648, 8.84, 11.082], [-3.353, 6.037, 11.073], [-0.871, 3.369, 11.22], [-1.23, 8.55, 11.258], [-9.983, 11.731, 11.55], [1.423, 4.951, 11.707], [-5.094, 11.302, 11.609], [1.408, 2.458, 12.856], [-7.54, 11.375, 12.847], [-1.724, 5.126, 13.002], [-4.959, 8.226, 13.109], [-1.395, 8.501, 13.94], [-6.943, 14.906, 14.103], [1.761, 5.81, 14.261], [-4.357, 11.698, 14.165], [0.368, 1.654, 15.215], [-2.971, 4.372, 15.161], [-5.338, 6.791, 15.205], [-8.41, 10.203, 15.081], [2.255, 3.715, 15.799], [-0.715, 6.084, 15.234], [-3.961, 9.345, 15.246], [-6.771, 12.475, 15.344], [-8.994, 13.068, 16.631], [-0.195, 3.937, 16.563], [-3.11, 6.728, 16.472], [-6.166, 9.973, 16.426], [3.355, 4.823, 17.794], [0.182, 7.345, 17.517], [-2.705, 10.203, 17.425], [-5.614, 13.442, 17.494], [-1.484, 3.311, 18.744], [-3.604, 5.649, 18.952], [-6.87, 8.613, 18.588], [-10.081, 11.883, 18.774], [1.022, 4.749, 18.954], [-2.093, 8.043, 18.768], [-5.472, 11.154, 18.7], [-7.722, 13.427, 19.158], [1.665, 2.503, 20.176], [-1.277, 5.617, 20.029], [-4.53, 8.111, 19.755], [-7.744, 10.938, 19.825], [1.958, 6.006, 21.203], [-0.924, 8.777, 21.152], [-3.979, 11.68, 20.902], [-6.876, 14.737, 21.276], [-2.343, 4.57, 22.117], [-5.297, 7.196, 22.233], [-8.455, 10.093, 22.344], [0.324, 1.661, 22.344], [-0.335, 6.498, 22.644], [-3.555, 9.325, 21.886], [-6.476, 12.05, 21.716], [2.669, 3.235, 22.646]]}}, {"contact_face": "(10-11)", "contact_strains_percent": [2.8, -2.6], "area_angstrom2": 107.6, "formula": "Ge63Rh37Si63Te40", "electron_barrier_eV": 0.74, "hole_barrier_eV": 0.29, "interface_energy_J_per_m2": 0.42, "k_mesh": [4, 2, 1], "largest_force_eV_per_angstrom": 0.113, "relaxation_settled": true, "thickest_mixed_layer_angstrom": 0.6, "contact_atoms": 77, "contact_atoms_over_3.6_angstrom_from_the_semiconductors": 52, "structure_from_the_learned_potential": {"lattice_angstrom": [[3.921, 7.841, 0.0], [-11.762, 3.921, 0.0], [-0.812, -2.831, 40.238]], "species": ["Rh", "Rh", "Rh", "Rh", "Te", "Te", "Te", "Te", "Rh", "Rh", "Rh", "Rh", "Te", "Te", "Te", "Te", "Rh", "Rh", "Rh", "Te", "Te", "Te", "Te", "Rh", "Ge", "Ge", "Ge", "Ge", "Ge", "Ge", "Ge", "Si", "Si", "Si", "Si", "Si", "Si", "Si", "Ge", "Ge", "Ge", "Ge", "Ge", "Ge", "Ge", "Si", "Si", "Si", "Si", "Si", "Si", "Si", "Ge", "Ge", "Ge", "Ge", "Ge", "Ge", "Ge", "Si", "Si", "Si", "Si", "Si", "Si", "Si", "Ge", "Ge", "Ge", "Ge", "Ge", "Ge", "Ge", "Si", "Si", "Si", "Si", "Si", "Si", "Si", "Ge", "Ge", "Ge", "Ge", "Ge", "Ge", "Ge", "Si", "Si", "Si", "Si", "Si", "Si", "Si", "Ge", "Ge", "Ge", "Ge", "Ge", "Ge", "Ge", "Si", "Si", "Si", "Si", "Si", "Si", "Si", "Ge", "Ge", "Ge", "Ge", "Ge", "Ge", "Ge", "Si", "Si", "Si", "Si", "Si", "Si", "Si", "Ge", "Ge", "Ge", "Ge", "Ge", "Ge", "Ge", "Si", "Si", "Si", "Si", "Si", "Si", "Si", "Ge", "Ge", "Ge", "Ge", "Ge", "Ge", "Ge", "Rh", "Si", "Si", "Si", "Si", "Si", "Si", "Si", "Rh", "Te", "Te", "Te", "Te", "Rh", "Rh", "Rh", "Te", "Te", "Te", "Te", "Rh", "Rh", "Rh", "Rh", "Te", "Te", "Te", "Te", "Rh", "Rh", "Rh", "Rh", "Te", "Te", "Te", "Te", "Rh", "Rh", "Rh", "Rh", "Te", "Te", "Te", "Te", "Rh", "Rh", "Rh", "Rh", "Te", "Te", "Te", "Te", "Rh", "Rh", "Rh", "Rh", "Te", "Te", "Te", "Te"], "cartesian_positions_angstrom": [[-5.946, 7.557, -15.792], [-2.043, 1.664, -15.766], [-9.876, 6.619, -15.763], [-2.01, 8.505, -15.765], [0.448, 7.278, -15.536], [-3.469, 6.274, -15.584], [-11.284, 4.367, -15.51], [-7.388, 5.332, -15.531], [-2.856, 3.993, -14.237], [-6.699, 3.052, -14.167], [-6.633, 9.973, -14.13], [1.077, 5.135, -14.089], [-5.885, 7.566, -13.171], [-2.063, 1.733, -13.161], [-9.846, 6.675, -13.149], [-2.054, 8.523, -13.139], [-3.534, 6.346, -12.831], [-7.47, 5.546, -12.685], [-11.42, 4.651, -12.634], [2.981, 6.28, -12.48], [-1.03, 5.176, -12.446], [-8.786, 3.242, -12.412], [-5.027, 4.177, -12.402], [0.31, 7.594, -12.37], [-3.854, 6.713, -10.447], [-7.77, 6.414, -10.429], [0.113, 1.542, -10.438], [0.044, 9.007, -10.328], [-3.993, 9.3, -10.327], [-7.909, 8.997, -10.23], [0.022, 6.468, -10.125], [-5.865, 1.924, -9.126], [-1.891, 1.876, -9.146], [-5.793, 6.051, -9.106], [-9.743, 5.925, -9.085], [-5.932, 9.742, -9.007], [-2.024, 6.048, -8.994], [1.976, 5.798, -8.922], [-5.828, 3.974, -7.8], [-1.994, 3.922, -7.767], [-9.769, 3.933, -7.698], [2.053, 7.834, -7.607], [-1.977, 7.924, -7.53], [-5.903, 7.848, -7.539], [-9.894, 7.778, -7.558], [0.074, 0.006, -6.231], [-0.097, 3.91, -6.245], [-7.784, 3.919, -6.313], [-7.89, 7.832, -6.217], [0.042, 7.852, -6.237], [-3.926, 3.916, -6.302], [-3.941, 7.858, -6.188], [0.0, 1.96, -4.852], [0.0, 5.881, -4.852], [-7.841, 5.881, -4.852], [-7.841, 9.802, -4.852], [-3.921, 1.96, -4.852], [-3.921, 5.881, -4.852], [-3.921, 9.802, -4.852], [-5.881, 9.802, -3.465], [-9.802, 5.881, -3.465], [-5.881, 1.96, -3.465], [-5.881, 5.881, -3.465], [1.96, 5.881, -3.465], [-1.96, 1.96, -3.465], [-1.96, 5.881, -3.465], [-9.802, 3.921, -2.079], [1.96, 3.921, -2.079], [-5.881, 3.921, -2.079], [-5.881, 7.841, -2.079], [1.96, 7.841, -2.079], [-1.96, 3.921, -2.079], [-1.96, 7.841, -2.079], [-3.921, 7.841, -0.693], [-7.841, 3.921, -0.693], [0.0, 7.841, -0.693], [-3.921, 3.921, -0.693], [-7.841, 7.841, -0.693], [0.0, 0.0, -0.693], [0.0, 3.921, -0.693], [-3.921, 9.802, 0.693], [-7.841, 5.881, 0.693], [-3.921, 1.96, 0.693], [-3.921, 5.881, 0.693], [-7.841, 9.802, 0.693], [0.0, 1.96, 0.693], [0.0, 5.881, 0.693], [-1.96, 5.881, 2.079], [-5.881, 1.96, 2.079], [1.96, 5.881, 2.079], [-1.96, 1.96, 2.079], [-5.881, 5.881, 2.079], [-5.881, 9.802, 2.079], [-9.802, 5.881, 2.079], [-1.96, 7.841, 3.465], [-5.881, 3.921, 3.465], [1.96, 7.841, 3.465], [-1.96, 3.921, 3.465], [-5.881, 7.841, 3.465], [-9.802, 3.921, 3.465], [1.96, 3.921, 3.465], [0.0, 3.921, 4.852], [0.0, 7.841, 4.852], [-7.841, 7.841, 4.852], [0.0, 0.0, 4.852], [-3.921, 3.921, 4.852], [-3.921, 7.841, 4.852], [-7.841, 3.921, 4.852], [0.01, 5.884, 6.245], [-3.903, 1.958, 6.236], [-7.844, 9.817, 6.252], [-0.012, 1.946, 6.254], [-3.916, 5.877, 6.241], [-3.933, 9.808, 6.239], [-7.851, 5.869, 6.238], [-1.953, 9.794, 7.593], [-5.888, 5.877, 7.617], [-1.95, 5.876, 7.632], [-9.811, 5.816, 7.639], [-5.887, 9.855, 7.651], [1.961, 5.911, 7.658], [-1.967, 1.925, 7.672], [-9.787, 7.806, 8.93], [-5.825, 7.865, 8.955], [-1.852, 7.856, 8.986], [-5.97, 3.895, 8.99], [-2.014, 3.905, 9.018], [1.982, 7.837, 9.153], [-9.848, 3.92, 9.167], [-7.811, 7.843, 10.288], [-3.825, 7.937, 10.301], [0.019, 3.818, 10.306], [-4.037, 3.918, 10.368], [-7.84, 3.892, 10.526], [0.006, 7.859, 10.566], [3.88, 7.785, 10.666], [-3.931, 5.971, 11.61], [-7.733, 5.953, 11.755], [0.231, 5.652, 11.779], [-3.896, 9.744, 11.895], [-7.868, 9.594, 11.904], [0.031, 2.018, 11.948], [-3.897, 2.125, 11.96], [-0.94, 7.669, 12.799], [-1.975, 5.464, 12.887], [-5.755, 6.715, 12.978], [-1.93, 3.022, 13.042], [-9.645, 6.407, 13.102], [-5.88, 9.163, 13.202], [2.0, 4.905, 13.267], [-1.968, 9.716, 13.37], [-2.223, 4.29, 14.989], [3.097, 7.606, 15.08], [-8.874, 4.666, 15.089], [-4.944, 5.485, 15.142], [-0.866, 6.663, 15.215], [-6.158, 3.144, 15.292], [-6.212, 10.15, 15.312], [1.652, 5.422, 15.517], [0.107, 3.29, 15.859], [-3.861, 9.051, 15.87], [-7.778, 8.159, 15.88], [-3.756, 2.273, 15.881], [-3.06, 6.674, 16.773], [-7.068, 5.74, 16.806], [-10.928, 4.817, 16.855], [0.918, 7.814, 16.922], [-6.349, 3.544, 18.236], [-6.322, 10.42, 18.259], [1.528, 5.552, 18.314], [-2.405, 4.567, 18.284], [0.072, 3.316, 18.491], [-3.804, 2.324, 18.483], [-3.834, 9.129, 18.48], [-7.74, 8.179, 18.5], [-5.297, 6.86, 18.647], [-9.198, 5.927, 18.685], [-1.369, 7.879, 18.657], [-1.303, 1.035, 18.687], [-8.5, 3.65, 20.005], [-8.47, 10.529, 20.025], [-4.591, 4.617, 20.012], [-0.667, 5.631, 20.03], [-7.757, 8.188, 21.227], [0.08, 3.297, 21.229], [-3.865, 9.159, 21.209], [-3.851, 2.283, 21.202], [-9.207, 5.978, 21.494], [-1.364, 1.074, 21.473], [-5.311, 6.946, 21.463], [-1.394, 7.929, 21.485], [-6.762, 4.729, 21.724], [-10.658, 3.761, 21.749], [-2.841, 5.702, 21.73], [1.096, 6.71, 21.751], [-6.022, 9.26, 22.968], [1.828, 4.375, 22.962], [-6.047, 2.375, 22.951], [-2.096, 3.36, 22.945], [-9.225, 6.042, 24.282], [-1.406, 1.128, 24.305], [-5.329, 6.99, 24.262], [-1.45, 7.952, 24.256]]}, "structure_relaxed_in_r2scan": {"lattice_angstrom": [[3.921, 7.841, 0.0], [-11.762, 3.921, 0.0], [-0.748, -2.906, 40.116]], "species": ["Rh", "Rh", "Rh", "Rh", "Te", "Te", "Te", "Te", "Rh", "Rh", "Rh", "Rh", "Te", "Te", "Te", "Te", "Rh", "Rh", "Rh", "Te", "Te", "Te", "Te", "Rh", "Ge", "Ge", "Ge", "Ge", "Ge", "Ge", "Ge", "Si", "Si", "Si", "Si", "Si", "Si", "Si", "Ge", "Ge", "Ge", "Ge", "Ge", "Ge", "Ge", "Si", "Si", "Si", "Si", "Si", "Si", "Si", "Ge", "Ge", "Ge", "Ge", "Ge", "Ge", "Ge", "Si", "Si", "Si", "Si", "Si", "Si", "Si", "Ge", "Ge", "Ge", "Ge", "Ge", "Ge", "Ge", "Si", "Si", "Si", "Si", "Si", "Si", "Si", "Ge", "Ge", "Ge", "Ge", "Ge", "Ge", "Ge", "Si", "Si", "Si", "Si", "Si", "Si", "Si", "Ge", "Ge", "Ge", "Ge", "Ge", "Ge", "Ge", "Si", "Si", "Si", "Si", "Si", "Si", "Si", "Ge", "Ge", "Ge", "Ge", "Ge", "Ge", "Ge", "Si", "Si", "Si", "Si", "Si", "Si", "Si", "Ge", "Ge", "Ge", "Ge", "Ge", "Ge", "Ge", "Si", "Si", "Si", "Si", "Si", "Si", "Si", "Ge", "Ge", "Ge", "Ge", "Ge", "Ge", "Ge", "Rh", "Si", "Si", "Si", "Si", "Si", "Si", "Si", "Rh", "Te", "Te", "Te", "Te", "Rh", "Rh", "Rh", "Te", "Te", "Te", "Te", "Rh", "Rh", "Rh", "Rh", "Te", "Te", "Te", "Te", "Rh", "Rh", "Rh", "Rh", "Te", "Te", "Te", "Te", "Rh", "Rh", "Rh", "Rh", "Te", "Te", "Te", "Te", "Rh", "Rh", "Rh", "Rh", "Te", "Te", "Te", "Te", "Rh", "Rh", "Rh", "Rh", "Te", "Te", "Te", "Te"], "cartesian_positions_angstrom": [[-5.971, 7.583, -15.732], [-2.048, 1.688, -15.669], [-9.896, 6.64, -15.704], [-2.041, 8.522, -15.722], [0.418, 7.313, -15.48], [-3.51, 6.313, -15.546], [-11.313, 4.407, -15.447], [-7.422, 5.363, -15.481], [-2.886, 4.003, -14.3], [-6.687, 3.055, -14.208], [-6.663, 9.979, -14.164], [1.054, 5.121, -14.13], [-5.886, 7.59, -13.074], [-2.088, 1.784, -13.034], [-9.856, 6.697, -13.033], [-2.061, 8.544, -13.058], [-3.526, 6.343, -12.867], [-7.455, 5.527, -12.7], [-11.445, 4.62, -12.647], [2.966, 6.256, -12.466], [-1.029, 5.162, -12.421], [-8.767, 3.216, -12.39], [-5.032, 4.197, -12.401], [0.315, 7.577, -12.369], [-3.848, 6.672, -10.444], [-7.747, 6.387, -10.418], [0.134, 1.468, -10.422], [0.052, 8.964, -10.272], [-3.975, 9.25, -10.301], [-7.901, 8.965, -10.213], [0.02, 6.483, -10.089], [-5.858, 1.921, -9.112], [-1.887, 1.879, -9.134], [-5.778, 6.026, -9.088], [-9.716, 5.91, -9.078], [-5.923, 9.727, -9.007], [-2.025, 6.018, -8.987], [1.987, 5.791, -8.923], [-5.824, 3.96, -7.786], [-1.986, 3.917, -7.753], [-9.774, 3.912, -7.698], [2.053, 7.823, -7.607], [-1.98, 7.909, -7.535], [-5.899, 7.839, -7.535], [-9.888, 7.775, -7.559], [0.07, 0.006, -6.226], [-0.084, 3.906, -6.24], [-7.788, 3.916, -6.311], [-7.883, 7.831, -6.216], [0.036, 7.851, -6.24], [-3.921, 3.914, -6.296], [-3.937, 7.857, -6.18], [0.0, 1.96, -4.852], [0.0, 5.881, -4.852], [-7.841, 5.881, -4.852], [-7.841, 9.802, -4.852], [-3.921, 1.96, -4.852], [-3.921, 5.881, -4.852], [-3.921, 9.802, -4.852], [-5.881, 9.802, -3.465], [-9.802, 5.881, -3.465], [-5.881, 1.96, -3.465], [-5.881, 5.881, -3.465], [1.96, 5.881, -3.465], [-1.96, 1.96, -3.465], [-1.96, 5.881, -3.465], [-9.802, 3.921, -2.079], [1.96, 3.921, -2.079], [-5.881, 3.921, -2.079], [-5.881, 7.841, -2.079], [1.96, 7.841, -2.079], [-1.96, 3.921, -2.079], [-1.96, 7.841, -2.079], [-3.921, 7.841, -0.693], [-7.841, 3.921, -0.693], [0.0, 7.841, -0.693], [-3.921, 3.921, -0.693], [-7.841, 7.841, -0.693], [0.0, 0.0, -0.693], [0.0, 3.921, -0.693], [-3.921, 9.802, 0.693], [-7.841, 5.881, 0.693], [-3.921, 1.96, 0.693], [-3.921, 5.881, 0.693], [-7.841, 9.802, 0.693], [0.0, 1.96, 0.693], [0.0, 5.881, 0.693], [-1.96, 5.881, 2.079], [-5.881, 1.96, 2.079], [1.96, 5.881, 2.079], [-1.96, 1.96, 2.079], [-5.881, 5.881, 2.079], [-5.881, 9.802, 2.079], [-9.802, 5.881, 2.079], [-1.96, 7.841, 3.465], [-5.881, 3.921, 3.465], [1.96, 7.841, 3.465], [-1.96, 3.921, 3.465], [-5.881, 7.841, 3.465], [-9.802, 3.921, 3.465], [1.96, 3.921, 3.465], [0.0, 3.921, 4.852], [0.0, 7.841, 4.852], [-7.841, 7.841, 4.852], [0.0, 0.0, 4.852], [-3.921, 3.921, 4.852], [-3.921, 7.841, 4.852], [-7.841, 3.921, 4.852], [0.008, 5.882, 6.247], [-3.906, 1.96, 6.232], [-7.843, 9.819, 6.251], [-0.011, 1.948, 6.252], [-3.916, 5.878, 6.245], [-3.93, 9.808, 6.243], [-7.849, 5.868, 6.237], [-1.946, 9.8, 7.597], [-5.888, 5.884, 7.618], [-1.951, 5.88, 7.638], [-9.809, 5.824, 7.632], [-5.886, 9.85, 7.651], [1.96, 5.905, 7.655], [-1.972, 1.936, 7.662], [-9.786, 7.805, 8.933], [-5.84, 7.869, 8.967], [-1.858, 7.863, 9.002], [-5.965, 3.903, 8.989], [-2.016, 3.905, 9.025], [1.978, 7.84, 9.135], [-9.846, 3.927, 9.154], [-7.819, 7.845, 10.3], [-3.836, 7.944, 10.303], [0.016, 3.821, 10.296], [-4.043, 3.934, 10.376], [-7.839, 3.912, 10.512], [0.022, 7.855, 10.565], [3.874, 7.794, 10.639], [-3.951, 5.992, 11.626], [-7.738, 5.96, 11.776], [0.22, 5.659, 11.775], [-3.933, 9.764, 11.888], [-7.899, 9.622, 11.903], [0.023, 2.018, 11.938], [-3.861, 2.112, 11.957], [-1.017, 7.733, 12.768], [-1.974, 5.464, 12.869], [-5.772, 6.752, 12.986], [-1.915, 3.021, 13.06], [-9.665, 6.434, 13.093], [-5.912, 9.203, 13.216], [1.966, 4.936, 13.293], [-1.988, 9.798, 13.351], [-2.258, 4.301, 14.987], [3.098, 7.607, 15.099], [-8.893, 4.692, 15.085], [-4.942, 5.501, 15.143], [-0.857, 6.686, 15.189], [-6.174, 3.166, 15.286], [-6.235, 10.167, 15.334], [1.63, 5.441, 15.557], [0.091, 3.287, 15.822], [-3.87, 9.031, 15.812], [-7.786, 8.135, 15.815], [-3.763, 2.252, 15.816], [-3.031, 6.695, 16.817], [-7.052, 5.756, 16.855], [-10.952, 4.838, 16.92], [0.928, 7.847, 16.972], [-6.35, 3.547, 18.237], [-6.317, 10.421, 18.248], [1.546, 5.544, 18.3], [-2.394, 4.568, 18.279], [0.071, 3.332, 18.483], [-3.833, 2.344, 18.432], [-3.84, 9.138, 18.464], [-7.744, 8.18, 18.476], [-5.27, 6.848, 18.632], [-9.18, 5.926, 18.664], [-1.343, 7.882, 18.638], [-1.285, 1.033, 18.688], [-8.481, 3.627, 19.985], [-8.424, 10.508, 19.988], [-4.582, 4.592, 20.003], [-0.636, 5.615, 20.015], [-7.74, 8.172, 21.182], [0.101, 3.29, 21.199], [-3.854, 9.127, 21.154], [-3.839, 2.259, 21.143], [-9.186, 5.965, 21.443], [-1.318, 1.058, 21.447], [-5.315, 6.932, 21.444], [-1.406, 7.909, 21.445], [-6.75, 4.713, 21.696], [-10.639, 3.758, 21.726], [-2.829, 5.683, 21.691], [1.124, 6.7, 21.732], [-6.011, 9.252, 22.918], [1.846, 4.375, 22.906], [-6.064, 2.36, 22.904], [-2.081, 3.351, 22.885], [-9.218, 6.018, 24.223], [-1.385, 1.076, 24.218], [-5.305, 6.949, 24.198], [-1.432, 7.91, 24.161]]}}], "notes_on_the_results": {"notes": ["in 2 of its 3 cells the two crystals have mixed, so the interface isn't abrupt: the barrier there is that of the mixed layer found, and not of the contact's own crystal and face, and the interface energy includes the heat of that reaction, as far as this thin cell and short search let it go", "the search could add or remove atoms at the chemical potentials given, as if from a reservoir, and the interface energy includes what that gained; had the two crystals been their only source, with pure elements left over, the same cells would give 0.45 J/m², or less if those elements reacted in turn"]}, "run_times": ["structure search with the learned potential PET-MAD, 3 runs (178 to 203 atoms): 1,008 to 1,205 s each on 16 vCPUs (AMD EPYC).", "r²SCAN relaxation in our DFT code, 2 runs (178 atoms): 820 to 961 s each on 16 vCPUs (AMD EPYC).", "r²SCAN single point in our DFT code (178 atoms): 2,750 s on 16 vCPUs (Intel Xeon).", "r²SCAN single point in our DFT code, 2 runs (178 to 203 atoms): 158 to 159 s each on 60 vCPUs (AMD EPYC, Intel Xeon).", "r²SCAN relaxation in our DFT code (203 atoms): 165 s on 60 vCPUs (Intel Xeon)."]}